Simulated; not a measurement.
{"formula": "Zn4P6N12S", "space_group": "I-43m", "property": "Seebeck coefficient against doping and temperature", "of": {"carriers": "electrons"}, "method": {"name": "Boltzmann equation at a constant relaxation time, on r²SCAN's bands with spin–orbit coupling", "program": "The DFT code and BoltzTraP2 26.3.1"}, "notes": ["BoltzTraP2 interpolated the bands from 63 k-points that symmetry leaves distinct, and misses further points near the edges by about 2 meV.", "Each mass is that of one parabolic band with as many electrons and the same conductivity or Seebeck coefficient.", "While one sign of carrier conducts, the coefficient depends on how the relaxation time changes with energy, and not on its length. The second set of values has scattering in proportion to the density of states, which in doped crystals missed measurements by more, nearly always falling short, and sometimes had the wrong sign.", "Doping only moves the Fermi level in the static crystal's bands, which is crude at 10²¹ per cm³. Phonon drag and polarons are left out, and whether the crystal can be so doped or so heated isn't calculated.", "The remaining notes are on the crystal's structure and ground state.", "The gap in r²SCAN is typically 20 to 30% too narrow, by our tests."], "caution": "Some of these results are doubtful; see the notes after them.", "structure": {"cell": {"a": 8.176}, "sites": [["Zn", "8c", 0.1658, 0.1658, 0.1658], ["P", "12d", 0.25, 0.5, 0], ["N", "24g", 0.1401, 0.1401, 0.41], ["S", "2a", 0, 0, 0]], "relaxed_in": "r²SCAN", "starting_structure": "a calculated one from the Materials Project"}, "values": {"net_doping_per_cm3": [1e+18, 1e+19, 1e+20, 1e+21], "seebeck_coefficient_microvolt_per_K": {"300 K": [-467, -273, -106, -53], "600 K": [-566, -370, -188, -96], "900 K": [-644, -447, -260, -132]}, "seebeck_coefficient_with_scattering_by_density_of_states_microvolt_per_K": {"300 K": [-413, -222, -67, 16], "600 K": [-501, -305, -122, 8], "900 K": [-557, -359, -168, -19]}, "conductivity_over_relaxation_time_1e18_per_ohm_m_s": {"300 K": [0.033, 0.32, 3.0, 22], "600 K": [0.029, 0.29, 2.8, 20], "900 K": [0.025, 0.25, 2.4, 18]}, "fermi_level_above_the_conduction_band_bottom_eV": {"300 K": [-0.08, -0.01, 0.08, 0.32], "600 K": [-0.21, -0.09, 0.05, 0.29], "900 K": [-0.38, -0.2, 0.0, 0.25]}, "conductivity_mass_in_electron_masses": {"300 K": [0.86, 0.87, 0.92, 1.3], "600 K": [0.96, 0.96, 1.0, 1.4], "900 K": [1.1, 1.1, 1.2, 1.5]}, "seebeck_mass_in_electron_masses": {"300 K": [0.82, 0.82, 0.83, 1.8], "600 K": [0.88, 0.88, 0.93, 1.7], "900 K": [1.1, 1.1, 1.1, 1.7]}, "highest_power_factor_over_relaxation_time_1e10_W_per_m_K2_s": {"300 K": 6.2, "600 K": 19, "900 K": 32}, "doping_at_that_power_factor_per_cm3": {"300 K": 1e+21, "600 K": 1e+21, "900 K": 1e+21}, "seebeck_coefficient_at_that_power_factor_microvolt_per_K": {"300 K": -53, "600 K": -96, "900 K": -132}, "with_a_coefficient_of_at_least_100_microvolt_per_K": {"highest_power_factor_over_relaxation_time_1e10_W_per_m_K2_s": {"300 K": 3.5, "600 K": 17}, "doping_at_that_power_factor_per_cm3": {"300 K": 6e+19, "600 K": 8e+20}, "seebeck_coefficient_at_that_power_factor_microvolt_per_K": {"300 K": -136, "600 K": -100}}, "gap_of_these_bands_eV": 4.79}, "ground_state": {"method": "r²SCAN", "program": "dft", "energy_above_hull_meV_per_atom": 0, "magnetic_order": "none"}, "notes_on_the_results": {"notes": ["The bands have a gap of 4.79 eV, against a gap of 4.79 eV without spin–orbit coupling.", "Within 0.3 eV of their bottom, the conduction bands have minima at Γ (one valley) and at Γ (one valley, shared by 3 bands, 0.28 eV higher).", "The highest power factor is sought among the dopings of 10¹⁷ to 10²¹ per cm³ that give the coefficient the carriers' own sign, and leave the Fermi level within 0.5 eV of the gap. At 300, 600 and 900 K it is still rising at one of those limits. At 300 and 600 K its coefficient is under 100 μV/K in size, so the carriers' own conduction of heat would leave a poor thermoelectric."], "on_the_method": {"known_error": "In our only tests with gaps over 1 eV in r²SCAN, on three oxides and TiCoSb, whose gaps reach 2.2 eV, it fell short of all 14 measured coefficients, typically by a third."}}, "run_times": {"this_property": ["r²SCAN+SOC single point with band energies, 2 runs (23 atoms, 32 k-points): 25 s (bands at 16 k-points) and 76 s (bands at 87 k-points) on 16 vCPUs (AMD EPYC).", "BoltzTraP2, band interpolation and Boltzmann transport (23 atoms, 30 bands, 63 irreducible k-points): 12 s on 4 vCPUs (AMD EPYC).", "BoltzTraP2, band interpolation and search for valleys (23 atoms, 30 bands, 63 irreducible k-points): 4 s on 4 vCPUs (AMD EPYC).", "Together these used 28 vCPU-minutes."]}}